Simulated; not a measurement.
{"formula": "Pd5Pt3", "space_group": "R-3m", "property": "magnetocrystalline anisotropy and orbital moments", "method": {"name": "r²SCAN with spin–orbit coupling, in the projected form, by second variation, summed by tetrahedra, without the spins' canting", "program": "dft", "known_error": "On 20 ferromagnetic metals in our tests, given their measured structures and orders, it had the measured easy direction for 16 and the anisotropy constant within a factor of two for 10, but another order can reverse its sign. r²SCAN has no unique form for spins that can tilt. On 60 random magnets with small cells, in the DFT code but with smearing, older PAW data and coarser k-meshes, the spin–orbit part in its multicollinear form, which we trust less, differed from the projected form's by a median of 21%, and had the other sign for 6."}, "notes": ["The anisotropy field is 2K/M, the magnetic hardness is √(K/μ₀M²), and the bound on the energy product is for a coercivity as large as that field.", "With so heavy an element, second variation can be a third off a self-consistent result.", "The anisotropy is for 0 K, and includes the dipolar energy. We haven't tested the orbital moments against measurements.", "An element's sites are numbered as they come in the structure."], "caution": "The crystal's structure or ground state is in some doubt; see the notes after the results.", "structure": {"cell": {"a": 5.535, "c": 13.616}, "sites": [["Pd", "3a", 0, 0, 0], ["Pd", "3b", 0, 0, 0.5], ["Pd", "9d", 0.5, 0, 0.5], ["Pt", "9e", 0.5, 0, 0]], "relaxed_in": "r²SCAN", "starting_structure": "a calculated one from the Alexandria database"}, "values": {"anisotropy_constant_MJ_per_m3": 2.44, "anisotropy_energy_meV_per_magnetic_atom": 0.23, "easy_axis": "c", "direction_is_clear_of_the_k_point_error": true, "anisotropy_field_T": 19, "magnetic_hardness_parameter": 5.45, "bound_on_the_energy_product_kJ_per_m3": 21, "spin_magnetisation_T": 0.32, "orbital_moments_μB": {"spins along c": {"Pd1": -0.01, "Pd2": 0.027, "Pd3": 0.041, "Pt": 0.109}, "spins along a": {"Pd1": 0.011, "Pd2": -0.008, "Pd3": 0.013, "Pt": 0.151}}}, "ground_state": {"method": "r²SCAN", "program": "dft", "energy_above_hull_meV_per_atom": 0, "magnetic_order": "ferromagnetic", "kind_of_order_is_decided_in_this_method": false}, "notes_on_the_results": {"notes": ["Spin–orbit coupling is added to the collinear state by second variation. In r²SCAN the spin moments within atomic spheres are Pd1 0.44, Pd2 0.44, Pd3 0.44, Pt 0.42 μB. The magnetic atoms are taken to be those of Pd1, Pd2, Pd3 and Pt.", "The easy axis is c. Spins at right angles to it, along a, cost 0.230 meV per magnetic atom more, so K = 2.44 MJ/m³, to within about 0.30 from the k-points and how they are summed.", "In meV per magnetic atom, the energy along a less that along c is made of +0.202 from spin–orbit coupling in second variation with smearing, +0.028 from removing the smearing and +0.000 from the dipolar fields between the atoms (without a sample's shape). Half the change in each element's spin–orbit energy is Pd −0.095, Pt +0.021. That splits what two elements cause together equally between them, and would add up to the first part if second order were exact. Here the shares add up to −0.074, which is far from it, so they are at best a rough guide to which element causes the anisotropy.", "Orbital moments are means over a site's atoms, projected on orthogonalised (Löwdin) atomic orbitals, in second variation, and positive where parallel to the atom's spin.", "The dipolar part is summed over the spin density of the run without spin–orbit coupling. It leaves out each atom's field on itself, taking an atom to be all the points that lie nearest to it.", "In its projected form, r²SCAN sees the spin density only along the direction that is being tested, so a tilt of the spins away from that direction has no exchange field. Symmetry lets the spins cant when they lie along some of these directions. The projected form leaves out the energy of that canting, which can exceed the whole anisotropy, and reverse its sign.", "The moments in this calculation differ from the ground state's by up to 0.17 μB, so it may be in another electronic state, with another anisotropy.", "By the DFT code's own check, second variation's spin–orbit part may be off even in sign, through terms of higher order in the coupling or too coarse a k-mesh.", "The finest k-mesh has 9,261 points. The directions' energies are summed on it by tetrahedra, which have no smearing but converge more slowly with the k-mesh. The density, the spin and orbital moments and the elements' shares have a Gaussian smearing of 0.1 eV. The PAW data and the cutoff, of 627 eV, are the defaults of the DFT code.", "The remaining notes are on the crystal's structure and ground state.", "The magnetic order is undecided, since the lowest states are too close to rank with confidence. DFT often gives a metal weak moments that the real one lacks, so this one's may not be real.", "Spin–orbit coupling takes the ground state's largest spin moment from 0.38 to 0.23 μB."]}, "run_times": {"this_property": ["r²SCAN single point (8 atoms, 7×7×7 k-mesh, spin-polarised): 26 s on 4 vCPUs (Intel Xeon).", "NumPy and SciPy, dipolar sum over the spin density: 5 s on 4 vCPUs (Intel Xeon).", "r²SCAN single point with force-theorem magnetic anisotropy, continued from the converged state, 2 runs (8 atoms, 7×7×7 k-mesh, spin-polarised): 3.5 min (14×14×14 k-mesh for the non-self-consistent bands) and 6.8 min (21×21×21 k-mesh for the non-self-consistent bands) on 4 vCPUs (Intel Xeon).", "Together these used 43 vCPU-minutes."]}}